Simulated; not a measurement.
{"subject": "A step of wet etching: the Si–O bond of Si(OSi(OH)₃)₂F–OSi(OH)₃, attacked in water by HF, with 3 further water molecules", "context": "The cluster is a free molecule that stands for one site of SiO₂, with no lattice to hold it. The etchant is met in dilute HF. Clusters and etchants are crossed systematically, so this needn't be a workable etch, and one step's rate isn't a film's etch rate.", "cluster_smiles": "O[Si](O)(O)O[Si:1](F)(O[Si](O)(O)O)[O:2][Si](O)(O)O", "etchant_smiles": "[FH:3]", "numbered_atoms": "1 is the centre, 2 leaves it, and 3 or an atom like it attacks. Protons on N, O, S and halogens are free to move, so the names are of the starting forms.", "total_charge": 0, "method": {"search": "A learned potential (OrbMol-v2), with a correction for the solvent that we fitted to DFT, searched at random for the complexes, intermediates and saddles, with protons passing directly or by way of the other molecules. It kept only paths on which the named etchant breaks the named bond, though a water may bind the centre too, and which leave the cluster's other bonds whole. So an attack by another of the molecules, on another bond or on a capping group may be faster. Most of that search ran on a quicker network that we taught to copy the potential, which then refined the lowest. All structures are closed shells, so no path by way of radicals, or of the solid's own electrons and holes, was searched.", "structures_and_vibrations": "B3LYP-D4 in PySCF, in a C-PCM continuum of water with SMD's radii (but at least 2 Å for metals), then converged the lowest candidates, followed each saddle downhill to both its ends by relaxations in short steps, and gave the vibrations, by differences of its forces. Its basis is def2-SVP on H to F, and def2-TZVP on heavier atoms without the main groups' f functions, with diffuse functions on N, chalcogens and halogens. Every structure, vibration and energy here is from DFT or beyond. ", "energies": "Final energies are single points by PySCF, in the def2-TZVPD basis with density fitting, in SMD's continuum of water at 25 °C, with SMD18's radii for Br and I and at least 2 Å for each metal. Elements past Kr have def2's scalar-relativistic core potentials, and there is no other relativity, no spin–orbit coupling and no counterpoise correction. The second continuum is C-PCM, with 1.2 times the van der Waals radii (1.32 Å for H, and at least 2.4 Å for metals) and no surface tensions. The values in a vacuum are on the same structures. There most ions with two or more negative charges don't bind their last electrons, which only the basis holds in. CCSD(T) is a composite estimate of its basis limit in a vacuum, with ωB97M-V's solvation energy added: Hartree–Fock in quadruple zeta, MP2's correlation extrapolated from triple and quadruple zeta (both by PySCF), and Psi4's DLPNO-CCSD(T) less its local MP2 in triple zeta, with its normal cut-offs, but for a tight one on pairs and looser ones on triples. The bases are jun-cc-pV(n+d)Z for H, B to F and Al to Cl, cc-pwCVnZ for the d block, and aug-cc-pwCVnZ less its highest diffuse shell for the heavier p block, with core potentials from Cu on. The d block's outer cores and the heavier p block's d shells are correlated, and other cores are frozen. On 14 small reactions of ours, the local approximation was 0.014 eV (0.6% of their mean size) from canonical CCSD(T) on average, and at most 0.04 eV (3%), and bound every complex a little too weakly.", "charges_and_bond_orders": "Charges, Wiberg's bond orders (both in intrinsic atomic orbitals) and frontier levels are ωB97M-V's in SMD. Atoms are numbered by their lines in that point's own structure, and angles are in degrees.", "free_energies": "A free energy adds to each method's energy the zero-point and thermal terms of a rigid rotor and harmonic oscillator, with Grimme's free-rotor entropy for soft modes, at 1 mol/L. Each state is the lowest arrangement that was found for it, with no symmetry number or entropy of conformers, so values are for one bond. Changes of conformer and of hydrogen bonds, the moves of protons away from an intermediate's centre or within the reactants' and products' complexes, and a metal's uptake of water are all taken to be fast.", "barriers_and_rates": "The barrier is the largest rise in free energy along the path, from the separate reactants, their complex, or any intermediate that is reached before that rise's top. B3LYP-D4, with estimated thermal terms, judges which minima off the path are so reached. But where such a minimum seemed deep enough to raise the barrier, and its way in lay within about 30 kJ/mol of that top, ωB97M-V at 25 °C settles it for all methods. Every method's barrier is along the path that is lowest by ωB97M-V, which needn't be its own lowest. Rates are Eyring's, with no tunnelling or recrossing. The continuum is that of pure water at 25 °C at every temperature, which is a rough stand-in for a hot or concentrated bath, and its own entropy is counted in the energy. Bringing molecules together costs a gas's entropy here, so a barrier from the separate reactants probably grows too fast with temperature, by roughly 15 kJ/mol in 100 K, and these rates give no reliable activation energy."}, "known_errors": "These calculations missed their check against measurements, in every method. On 31 measured rates of molecules in water, ωB97M-V's barriers are 13 kJ/mol (17%) off on average, which is over a hundredfold in rate. It orders 49 of 53 clearly different pairs of molecules' rates rightly, but its differences are about as far off as the measured ones are large. Against 19 etch rates of Si, Ge and their compounds, each taken as one site's barrier, it's 27 kJ/mol (30%) off, and orders only 16 of 21 clear pairs rightly, so it doesn't predict selectivities. Its 22 activation energies are 30 kJ/mol (51%) too low on average. No molecule tested an oxidation, fluoride's attack on Si, or any bond of Si or Ge but Si–O, and nothing tested HfO₂, ZrO₂, a low-k film or any III–V compound but AlN. For Si–O bonds, ωB97M-V's barriers are 13 kJ/mol (19%) too high on average for four methylsiloxanes with H₃O⁺ and OH⁻, but 30 (30%) too low against six etch rates of silica. In our own tests, three new searches in place of the one, with an earlier and less thorough way of following them up, moved 102 barriers by 4 kJ/mol (6%) on average, 13 of them by over 10, and by at most 26. Converging and vibrating the structures again in a triple-zeta basis on every atom moved 21 smaller cases' barriers by 1.2 kJ/mol (1.4%) on average, and by at most 4. The forces leave out the grid's response. Adding it, on a finer grid, moved 34 structures' free energies by 0.3 kJ/mol on average (0.4% of a typical barrier), and by at most 3.", "separate_reactants": {"about": "The zero of every level is the cluster alone at 1 mol/L, and the etchant together with its waters at 1 mol/L, each in the continuum.", "cluster": {"centre": "Si6", "centre's_charge": 2.04, "centre's_neighbours": [{"atoms": "Si6–O13", "group": "O(Si), which leaves", "length_ang": 1.612, "bond_order": 0.74, "charge": -1.02, "hydrogen_bonds_accepted": 0}, {"atoms": "Si6–O5", "group": "O(Si)", "length_ang": 1.611, "bond_order": 0.74, "charge": -1.02, "hydrogen_bonds_accepted": 0, "angle_from_the_leaving_atom": 111}, {"atoms": "Si6–F7", "group": "F", "length_ang": 1.593, "bond_order": 0.65, "charge": -0.57, "hydrogen_bonds_accepted": 0, "angle_from_the_leaving_atom": 108}, {"atoms": "Si6–O8", "group": "O(Si)", "length_ang": 1.611, "bond_order": 0.74, "charge": -1.02, "hydrogen_bonds_accepted": 0, "angle_from_the_leaving_atom": 111}], "highest_filled_eV": -11.605, "lowest_empty_eV": 0.393}, "etchant_with_its_waters": {"molecules": "HF + 3 H₂O", "highest_filled_eV": -11.694}}, "mechanism": "associative: the centre takes a new group, and the bond breaks afterwards", "lowest_path_found": [{"point": "the reactants' complex", "molecules": "Si₄H₉O₁₂F + F⁻ + H₃O⁺ + 2 H₂O", "free_energy_at_25_C_kJ_per_mol": {"ωB97M-V": 13.3, "r²SCAN-D4": -1.0}, "energy_without_thermal_terms_by_ωB97M-V_kJ_per_mol": -57.0, "centre": "Si6", "centre's_charge": 2.04, "centre's_neighbours": [{"atoms": "Si6–O13", "group": "O(Si), which leaves", "length_ang": 1.608, "bond_order": 0.74, "charge": -1.02, "hydrogen_bonds_accepted": 0}, {"atoms": "Si6–O5", "group": "O(Si)", "length_ang": 1.612, "bond_order": 0.74, "charge": -1.02, "hydrogen_bonds_accepted": 0, "angle_from_the_leaving_atom": 111}, {"atoms": "Si6–F7", "group": "F", "length_ang": 1.598, "bond_order": 0.64, "charge": -0.57, "hydrogen_bonds_accepted": 0, "angle_from_the_leaving_atom": 107}, {"atoms": "Si6–O8", "group": "O(Si)", "length_ang": 1.608, "bond_order": 0.75, "charge": -1.02, "hydrogen_bonds_accepted": 0, "angle_from_the_leaving_atom": 112}]}, {"point": "saddle 1", "what": "Between the two ends of its descents, Si6–F18 forms and H31 moves from F18 to O19.", "unstable_mode_per_cm": "236i", "that_mode_mostly_changes": ["F18–H31", "Si6–F18", "O19–H31"], "free_energy_at_25_C_kJ_per_mol": {"ωB97M-V": 53.0, "PBE0-D3(BJ)": 53.5, "r²SCAN-D4": 46.2, "LC-ωPBE-D3(BJ)": 55.3, "ωB97M-V in C-PCM": 63.2}, "energy_without_thermal_terms_by_ωB97M-V_kJ_per_mol": -13.9, "centre": "Si6", "centre's_charge": 1.99, "centre's_neighbours": [{"atoms": "Si6–O13", "group": "O(Si), which leaves", "length_ang": 1.629, "bond_order": 0.7, "charge": -1.01, "hydrogen_bonds_accepted": 0}, {"atoms": "Si6–O5", "group": "O(Si)", "length_ang": 1.626, "bond_order": 0.71, "charge": -1.01, "hydrogen_bonds_accepted": 0, "angle_from_the_leaving_atom": 118}, {"atoms": "Si6–F7", "group": "F", "length_ang": 1.605, "bond_order": 0.64, "charge": -0.57, "hydrogen_bonds_accepted": 0, "angle_from_the_leaving_atom": 117}, {"atoms": "Si6–O8", "group": "O(Si)", "length_ang": 1.66, "bond_order": 0.65, "charge": -1.03, "hydrogen_bonds_accepted": 0, "angle_from_the_leaving_atom": 101}, {"atoms": "Si6–F18", "group": "F", "length_ang": 2.195, "bond_order": 0.22, "charge": -0.6, "hydrogen_bonds_accepted": 1, "angle_from_the_leaving_atom": 81}], "other_changing_bonds": [{"atoms": "F18–H31", "length_ang": 1.202, "bond_order": 0.35}, {"atoms": "O19–H31", "length_ang": 1.149, "bond_order": 0.48}]}, {"point": "intermediate 1", "what": "an adduct", "molecules": "Si₄H₉O₁₂F₂⁻ + H₃O⁺ + 2 H₂O", "free_energy_at_25_C_kJ_per_mol": {"ωB97M-V": 35.5, "PBE0-D3(BJ)": 37.4, "r²SCAN-D4": 29.6, "LC-ωPBE-D3(BJ)": 36.1, "ωB97M-V in C-PCM": 44.9}, "energy_without_thermal_terms_by_ωB97M-V_kJ_per_mol": -32.9, "centre": "Si6", "centre's_charge": 1.97, "centre's_neighbours": [{"atoms": "Si6–O13", "group": "O(Si), which leaves", "length_ang": 1.673, "bond_order": 0.65, "charge": -1.02, "hydrogen_bonds_accepted": 0}, {"atoms": "Si6–O5", "group": "O(Si)", "length_ang": 1.664, "bond_order": 0.66, "charge": -1.02, "hydrogen_bonds_accepted": 0, "angle_from_the_leaving_atom": 119}, {"atoms": "Si6–F7", "group": "F", "length_ang": 1.64, "bond_order": 0.6, "charge": -0.59, "hydrogen_bonds_accepted": 0, "angle_from_the_leaving_atom": 122}, {"atoms": "Si6–O8", "group": "O(Si)", "length_ang": 1.733, "bond_order": 0.54, "charge": -1.03, "hydrogen_bonds_accepted": 0, "angle_from_the_leaving_atom": 91}, {"atoms": "Si6–F18", "group": "F", "length_ang": 1.732, "bond_order": 0.48, "charge": -0.61, "hydrogen_bonds_accepted": 1, "angle_from_the_leaving_atom": 89}]}, {"point": "saddle 2", "what": "Between the two ends of its descents, H31 moves from O19 to O13.", "unstable_mode_per_cm": "514i", "that_mode_mostly_changes": ["O13–H31", "O19–H31"], "free_energy_at_25_C_kJ_per_mol": {"ωB97M-V": 46.5, "PBE0-D3(BJ)": 47.1, "r²SCAN-D4": 38.3, "LC-ωPBE-D3(BJ)": 46.1, "ωB97M-V in C-PCM": 51.3}, "energy_without_thermal_terms_by_ωB97M-V_kJ_per_mol": -14.1, "centre": "Si6", "centre's_charge": 1.99, "centre's_neighbours": [{"atoms": "Si6–O13", "group": "O(Si), which leaves", "length_ang": 1.89, "bond_order": 0.4, "charge": -0.92, "hydrogen_bonds_accepted": 1}, {"atoms": "Si6–O5", "group": "O(Si)", "length_ang": 1.644, "bond_order": 0.68, "charge": -1.02, "hydrogen_bonds_accepted": 0, "angle_from_the_leaving_atom": 90}, {"atoms": "Si6–F7", "group": "F", "length_ang": 1.683, "bond_order": 0.54, "charge": -0.63, "hydrogen_bonds_accepted": 0, "angle_from_the_leaving_atom": 175}, {"atoms": "Si6–O8", "group": "O(Si)", "length_ang": 1.642, "bond_order": 0.67, "charge": -1.02, "hydrogen_bonds_accepted": 0, "angle_from_the_leaving_atom": 87}, {"atoms": "Si6–F18", "group": "F", "length_ang": 1.626, "bond_order": 0.61, "charge": -0.59, "hydrogen_bonds_accepted": 0, "angle_from_the_leaving_atom": 85}], "other_changing_bonds": [{"atoms": "O13–H31", "length_ang": 1.211, "bond_order": 0.4}, {"atoms": "O19–H31", "length_ang": 1.202, "bond_order": 0.42}]}, {"point": "intermediate 2", "what": "an adduct", "molecules": "Si₄H₁₀O₁₂F₂ + 3 H₂O", "free_energy_at_25_C_kJ_per_mol": {"ωB97M-V": 39.2, "PBE0-D3(BJ)": 44.2, "r²SCAN-D4": 35.4, "LC-ωPBE-D3(BJ)": 44.8, "ωB97M-V in C-PCM": 42.4}, "energy_without_thermal_terms_by_ωB97M-V_kJ_per_mol": -31.0, "centre": "Si6", "centre's_charge": 2.01, "centre's_neighbours": [{"atoms": "Si6–O13", "group": "OH(Si), which leaves", "length_ang": 2.028, "bond_order": 0.31, "charge": -0.86, "hydrogen_bonds_accepted": 0}, {"atoms": "Si6–O5", "group": "O(Si)", "length_ang": 1.628, "bond_order": 0.71, "charge": -1.02, "hydrogen_bonds_accepted": 0, "angle_from_the_leaving_atom": 88}, {"atoms": "Si6–F7", "group": "F", "length_ang": 1.615, "bond_order": 0.63, "charge": -0.58, "hydrogen_bonds_accepted": 0, "angle_from_the_leaving_atom": 83}, {"atoms": "Si6–O8", "group": "O(Si)", "length_ang": 1.628, "bond_order": 0.69, "charge": -1.02, "hydrogen_bonds_accepted": 0, "angle_from_the_leaving_atom": 84}, {"atoms": "Si6–F18", "group": "F", "length_ang": 1.66, "bond_order": 0.56, "charge": -0.62, "hydrogen_bonds_accepted": 0, "angle_from_the_leaving_atom": 175}]}, {"point": "saddle 3", "what": "Between the two ends of its descents, Si6–O13 breaks.", "unstable_mode_per_cm": "84i", "that_mode_mostly_changes": ["Si6–O13"], "free_energy_at_25_C_kJ_per_mol": {"ωB97M-V": 40.7, "PBE0-D3(BJ)": 46.2, "r²SCAN-D4": 37.6, "LC-ωPBE-D3(BJ)": 47.7, "ωB97M-V in C-PCM": 43.6}, "energy_without_thermal_terms_by_ωB97M-V_kJ_per_mol": -30.8, "centre": "Si6", "centre's_charge": 2.02, "centre's_neighbours": [{"atoms": "Si6–O13", "group": "OH(Si), which leaves", "length_ang": 2.17, "bond_order": 0.24, "charge": -0.87, "hydrogen_bonds_accepted": 0}, {"atoms": "Si6–O5", "group": "O(Si)", "length_ang": 1.618, "bond_order": 0.72, "charge": -1.01, "hydrogen_bonds_accepted": 0, "angle_from_the_leaving_atom": 86}, {"atoms": "Si6–F7", "group": "F", "length_ang": 1.606, "bond_order": 0.64, "charge": -0.57, "hydrogen_bonds_accepted": 0, "angle_from_the_leaving_atom": 81}, {"atoms": "Si6–O8", "group": "O(Si)", "length_ang": 1.619, "bond_order": 0.71, "charge": -1.02, "hydrogen_bonds_accepted": 0, "angle_from_the_leaving_atom": 82}, {"atoms": "Si6–F18", "group": "F", "length_ang": 1.645, "bond_order": 0.58, "charge": -0.61, "hydrogen_bonds_accepted": 0, "angle_from_the_leaving_atom": 175}]}, {"point": "the products' complex", "molecules": "Si₃H₆O₈F₂ + SiH₄O₄ + 3 H₂O", "free_energy_at_25_C_kJ_per_mol": {"ωB97M-V": 13.5, "PBE0-D3(BJ)": 8.4, "r²SCAN-D4": 5.6, "LC-ωPBE-D3(BJ)": 19.2, "ωB97M-V in C-PCM": 16.6}, "energy_without_thermal_terms_by_ωB97M-V_kJ_per_mol": -51.4, "centre": "Si6", "centre's_charge": 2.09, "centre's_neighbours": [{"atoms": "Si6–O13", "group": "OH(Si), which leaves", "length_ang": 5.868, "bond_order": 0, "charge": -0.94, "hydrogen_bonds_accepted": 0}, {"atoms": "Si6–O5", "group": "O(Si)", "length_ang": 1.588, "bond_order": 0.77, "charge": -1.02, "hydrogen_bonds_accepted": 0}, {"atoms": "Si6–F7", "group": "F", "length_ang": 1.592, "bond_order": 0.65, "charge": -0.57, "hydrogen_bonds_accepted": 0}, {"atoms": "Si6–O8", "group": "O(Si)", "length_ang": 1.594, "bond_order": 0.77, "charge": -1.02, "hydrogen_bonds_accepted": 0}, {"atoms": "Si6–F18", "group": "F", "length_ang": 1.601, "bond_order": 0.63, "charge": -0.57, "hydrogen_bonds_accepted": 1}]}], "barrier": {"at_25_C_kJ_per_mol": {"ωB97M-V": 53.0, "LC-ωPBE-D3(BJ)": 55.3, "ωB97M-V in C-PCM": 63.2}, "range_over_the_methods_kJ_per_mol": 16.0, "that_range_as_percent_of_ωB97M-V's_barrier": 30, "by_ωB97M-V_it_runs": "from the separate reactants to saddle 1", "its_parts_by_ωB97M-V_kJ_per_mol": {"energy_in_a_vacuum": 58.3, "the_continuum": -72.1, "zero_point_energy": 9.3, "thermal_enthalpy": -3.6, "minus_T_times_entropy": 61.1}, "the_same_rise_by_the_structures'_B3LYP-D4_kJ_per_mol": 42.8}, "rates": [{"celsius": 25, "barrier_by_ωB97M-V_kJ_per_mol": 53.0, "log10_of_the_rate_per_second_with_1_mol_per_L_of_etchant": {"ωB97M-V": 3.5, "PBE0-D3(BJ)": 3.4, "r²SCAN-D4": 4.5, "LC-ωPBE-D3(BJ)": 3.1, "ωB97M-V in C-PCM": 1.7}, "log10_of_the_dilute_rate_constant_from_the_separate_reactants_by_ωB97M-V_L_per_mol_s": 3.5}, {"celsius": 80, "barrier_by_ωB97M-V_kJ_per_mol": 64.6, "log10_of_the_rate_per_second_with_1_mol_per_L_of_etchant": {"ωB97M-V": 3.3, "PBE0-D3(BJ)": 3.2, "r²SCAN-D4": 4.3, "LC-ωPBE-D3(BJ)": 3.0, "ωB97M-V in C-PCM": 1.8}}], "net_reaction": {"about": "That bond's reaction with the neutral reagent, between separate molecules in the continuum with no explicit water, each at 1 mol/L but for water, which is pure. Against eight measured equilibria, ωB97M-V's net reactions are 28 kJ/mol (109%) too favourable for the four in which HF replaces a borate's OH, and 6 (47%) off on average for the rest. Against the NBS tables (Wagman et al., J. Phys. Chem. Ref. Data 11, Suppl. 2, 1982), ωB97M-V in SMD hydrates a lone HF 14 kJ/mol (43%) too weakly, and a water 4 kJ/mol (16%) too strongly, which by itself makes the side with HF too high.", "smiles": "F + O[Si](O)(O)O[Si](F)(O[Si](O)(O)O)O[Si](O)(O)O >> O[Si](O)(O)O + O[Si](O)(O)O[Si](F)(F)O[Si](O)(O)O", "free_energy_at_25_C_kJ_per_mol": {"ωB97M-V": -15.2, "PBE0-D3(BJ)": -9.4, "r²SCAN-D4": -15.6, "LC-ωPBE-D3(BJ)": -10.3, "CCSD(T)": -14.7, "ωB97M-V in C-PCM": -9.6}, "energy_without_thermal_terms_by_ωB97M-V_kJ_per_mol": 5.0}, "other_saddles_or_held_points": {"about": "These are the structures' own B3LYP-D4 energies, with no thermal terms, above the reactants' complex. None is on the paths above.", "list": [{"between": ["intermediate 1", "a side reaction's product"], "is_a_saddle": true, "energy_kJ_per_mol": 61.4, "changing_bonds_ang": ["Si–O 1.91", "O–H 1.20", "O–H 1.23"]}, {"between": ["the products' complex", "intermediate 1"], "is_a_saddle": true, "energy_kJ_per_mol": 62.0, "changing_bonds_ang": ["Si–O 1.95", "O–H 1.15", "O–H 1.28"]}, {"between": ["intermediate 1", "an adduct"], "is_a_saddle": true, "energy_kJ_per_mol": 79.2, "changing_bonds_ang": ["O–H 1.17", "O–H 1.25"]}]}, "starts_in_the_search": 10564, "series": ["SiF–OSi(OH)₃, with F or OSi(OH)₃ on the centre, in which what changes is the number of OSi(OH)₃ groups on the centre", "Si(OSi(OH)₃)₂F–OSi(OH)₃ with each etchant"], "structures_ang": {"the separate cluster": ["O 1.447 1.631 1.562", "Si 2.224 1.327 0.147", "O 2.985 -0.105 0.112", "O 3.304 2.518 -0.088", "O 1.029 1.376 -0.967", "Si -0.309 0.701 -1.556", "F -0.598 1.353 -2.981", "O -1.577 1.007 -0.609", "Si -2.195 1.024 0.904", "O -2.295 -0.567 1.300", "O -3.701 1.633 0.920", "O -1.255 1.888 1.903", "O -0.114 -0.884 -1.768", "Si -0.033 -2.355 -1.057", "O -1.381 -2.660 -0.209", "O 0.190 -3.532 -2.154", "O 1.323 -2.264 -0.135", "H 1.941 1.616 2.397", "H 2.442 -0.926 0.035", "H 3.981 2.428 -0.775", "H -2.549 -0.827 2.199", "H -3.829 2.592 0.853", "H -0.273 1.814 1.831", "H -1.755 -1.947 0.363", "H -0.559 -3.847 -2.684", "H 1.557 -2.996 0.456"], "the reactants' complex": ["O -4.258 1.217 0.503", "Si -2.792 0.515 0.553", "O -2.639 -0.299 1.949", "O -1.682 1.713 0.427", "O -2.584 -0.488 -0.727", "Si -1.605 -1.453 -1.569", "F -2.503 -2.219 -2.646", "O -0.926 -2.570 -0.633", "Si -0.115 -2.950 0.739", "O 1.467 -3.159 0.444", "O -0.787 -4.360 1.207", "O -0.380 -1.778 1.848", "O -0.506 -0.609 -2.384", "Si 0.627 0.562 -2.513", "O 0.100 1.777 -1.544", "O 2.110 0.054 -2.129", "O 0.757 1.012 -4.076", "F 1.390 0.008 2.346", "O 1.850 3.211 -0.061", "O 0.439 2.162 1.930", "O 2.799 -0.811 0.300", "H -5.046 0.688 0.698", "H -1.847 -0.891 2.021", "H -1.116 1.752 -0.392", "H 2.043 -2.355 0.352", "H -0.445 -4.796 2.001", "H 0.329 -1.102 2.065", "H 0.773 2.361 -1.110", "H 2.342 -0.235 -1.205", "H -0.027 1.340 -4.541", "H 0.873 1.193 2.131", "H 2.773 2.914 -0.116", "H 1.880 4.178 -0.143", "H 1.018 2.612 1.244", "H -0.438 2.000 1.468", "H 2.371 -0.399 1.096", "H 3.755 -0.797 0.464"], "saddle 1": ["O -0.002 -0.484 2.467", "Si 0.309 -1.963 1.809", "O 1.199 -2.832 2.856", "O -1.048 -2.824 1.580", "O 1.124 -1.734 0.416", "Si 1.508 -0.607 -0.692", "F 2.623 -1.018 -1.770", "O 2.452 0.435 0.191", "Si 2.966 1.263 1.464", "O 2.465 0.650 2.887", "O 2.377 2.786 1.202", "O 4.593 1.280 1.608", "O 0.323 0.394 -1.190", "Si -0.558 1.692 -0.772", "O 0.306 3.040 -0.516", "O -1.308 1.200 0.635", "O -1.620 2.076 -1.929", "F 0.418 -1.985 -2.008", "O -1.929 -1.869 -2.076", "O -2.801 -1.155 0.316", "O -2.565 0.200 -3.652", "H -0.509 0.163 1.924", "H 2.131 -2.603 2.990", "H -1.796 -2.336 1.158", "H 1.537 0.321 2.912", "H 2.512 3.471 1.875", "H 5.118 1.701 0.911", "H 1.047 3.017 0.138", "H -1.815 1.867 1.127", "H -1.987 1.390 -2.539", "H -0.782 -1.913 -2.025", "H -2.293 -1.611 -1.178", "H -2.185 -1.135 -2.701", "H -3.756 -1.114 0.475", "H -2.448 -0.252 0.482", "H -3.508 0.273 -3.874", "H -2.098 0.216 -4.504"], "intermediate 1": ["O 2.711 -0.879 1.843", "Si 1.914 0.479 1.450", "O 2.750 1.654 2.217", "O 1.978 0.816 -0.168", "O 0.357 0.503 1.914", "Si -1.082 -0.093 1.329", "F -2.127 -0.829 2.357", "O -0.385 -1.621 0.904", "Si -0.063 -3.163 1.050", "O -0.601 -3.849 -0.352", "O 1.572 -3.280 1.208", "O -0.684 -3.947 2.346", "O -1.484 0.210 -0.267", "Si -1.199 -0.524 -1.679", "O -1.866 -1.990 -1.895", "O -1.868 0.473 -2.806", "O 0.443 -0.579 -1.852", "F -1.857 1.395 1.761", "O -0.535 2.887 -2.976", "O -0.631 3.675 1.073", "O 0.900 3.124 -0.879", "H 2.341 -1.763 1.613", "H 2.416 2.563 2.174", "H 1.492 0.225 -0.803", "H -0.607 -4.811 -0.469", "H 1.983 -4.109 1.497", "H -1.642 -4.088 2.395", "H -1.469 -2.748 -1.404", "H -2.076 0.119 -3.685", "H 0.833 -0.959 -2.654", "H 0.277 3.357 -0.082", "H -1.078 2.063 -2.961", "H -1.172 3.617 -3.027", "H -0.117 3.974 1.840", "H -1.083 2.848 1.366", "H 1.346 2.248 -0.656", "H 0.314 3.002 -1.720"], "saddle 2": ["O 0.221 -0.394 2.294", "Si 0.375 -1.892 1.625", "O 1.318 -2.773 2.626", "O -1.015 -2.720 1.548", "O 1.024 -1.722 0.143", "Si 1.817 -0.628 -0.794", "F 3.347 -1.202 -0.394", "O 2.123 0.878 -0.216", "Si 2.787 1.820 0.918", "O 2.460 1.243 2.405", "O 2.088 3.265 0.571", "O 4.398 2.035 0.784", "O 0.153 0.049 -1.384", "Si -0.634 1.432 -0.991", "O 0.147 2.805 -1.356", "O -0.989 1.324 0.611", "O -2.072 1.432 -1.776", "F 2.057 -1.032 -2.351", "O -1.082 -1.754 -2.403", "O -2.749 -2.317 -0.484", "O -4.115 -0.019 -0.532", "H -0.305 0.257 1.766", "H 2.194 -2.433 2.863", "H -1.659 -2.553 0.812", "H 1.665 0.668 2.504", "H 2.316 4.072 1.055", "H 4.992 1.351 1.130", "H 0.873 3.092 -0.757", "H -1.388 2.085 1.060", "H -2.118 1.549 -2.737", "H -0.487 -0.824 -1.926", "H -1.774 -2.036 -1.719", "H -1.565 -1.466 -3.196", "H -3.312 -1.493 -0.430", "H -3.361 -3.058 -0.611", "H -3.468 0.563 -0.987", "H -4.261 0.394 0.333"], "intermediate 2": ["O -0.860 -2.739 -2.209", "Si 0.498 -1.949 -1.742", "O 1.848 -2.515 -2.457", "O 0.359 -0.377 -2.145", "O 0.560 -2.162 -0.135", "Si 0.367 -1.475 1.328", "F -0.460 -2.337 2.414", "O 0.597 0.128 1.502", "Si 1.628 1.280 2.005", "O 2.128 1.099 3.543", "O 0.646 2.604 1.967", "O 2.918 1.381 1.029", "O -1.491 -0.913 0.741", "Si -2.142 0.596 0.441", "O -1.485 1.165 -0.939", "O -1.963 1.634 1.669", "O -3.760 0.416 0.324", "F 1.834 -1.941 1.949", "O 2.158 1.471 -1.570", "O 0.303 3.308 -0.875", "O -2.718 -2.975 -0.148", "H -1.090 -2.800 -3.148", "H 2.147 -3.419 -2.273", "H 1.118 0.260 -1.992", "H 2.879 0.520 3.741", "H 0.880 3.404 2.462", "H 2.755 1.380 0.050", "H -0.867 0.579 -1.446", "H -1.085 2.047 1.824", "H -4.131 -0.077 -0.424", "H -0.441 2.671 -0.957", "H -2.057 -1.718 0.455", "H 1.539 2.241 -1.434", "H 0.462 3.330 0.087", "H 2.796 1.746 -2.247", "H -3.645 -2.823 -0.393", "H -2.225 -3.038 -0.996"], "saddle 3": ["O -0.859 -2.743 -2.188", "Si 0.501 -1.948 -1.735", "O 1.847 -2.519 -2.455", "O 0.362 -0.379 -2.138", "O 0.578 -2.161 -0.127", "Si 0.458 -1.505 1.347", "F -0.412 -2.335 2.411", "O 0.638 0.095 1.525", "Si 1.643 1.279 2.015", "O 2.151 1.112 3.552", "O 0.637 2.582 1.972", "O 2.926 1.395 1.033", "O -1.532 -0.897 0.733", "Si -2.167 0.603 0.424", "O -1.497 1.173 -0.954", "O -1.971 1.646 1.648", "O -3.791 0.468 0.297", "F 1.913 -1.985 1.947", "O 2.155 1.473 -1.559", "O 0.292 3.303 -0.873", "O -2.766 -2.995 -0.166", "H -1.087 -2.819 -3.127", "H 2.141 -3.425 -2.272", "H 1.118 0.262 -1.983", "H 2.920 0.556 3.749", "H 0.854 3.386 2.469", "H 2.760 1.393 0.054", "H -0.876 0.581 -1.450", "H -1.087 2.044 1.804", "H -4.165 -0.040 -0.439", "H -0.449 2.663 -0.955", "H -2.087 -1.698 0.453", "H 1.533 2.241 -1.424", "H 0.452 3.327 0.089", "H 2.791 1.749 -2.238", "H -3.682 -2.837 -0.444", "H -2.244 -3.047 -0.996"], "the products' complex": ["O 2.496 2.799 1.917", "Si 1.461 1.581 1.589", "O 0.895 0.978 2.975", "O 0.222 2.044 0.633", "O 2.370 0.487 0.779", "Si 2.940 -0.465 -0.357", "F 4.477 -0.768 -0.075", "O 2.157 -1.845 -0.511", "Si 0.805 -2.713 -0.158", "O 1.008 -4.059 -1.053", "O 0.734 -3.088 1.416", "O -0.479 -1.835 -0.641", "O -2.199 1.656 -2.231", "Si -0.817 1.132 -2.902", "O 0.405 1.853 -2.042", "O -0.623 -0.480 -2.950", "O -0.792 1.557 -4.480", "F 2.929 0.303 -1.761", "O -2.431 1.601 0.466", "O -2.361 -1.022 1.021", "O -0.524 -1.288 2.968", "H 2.169 3.586 2.379", "H 0.337 0.153 2.980", "H 0.334 2.042 -0.353", "H 0.325 -4.746 -1.023", "H 0.312 -2.453 2.055", "H -1.216 -1.568 -0.017", "H 1.317 1.594 -2.250", "H -0.573 -0.984 -2.098", "H -0.923 2.488 -4.712", "H -2.325 1.658 -1.247", "H -3.011 2.236 0.913", "H -1.503 1.845 0.707", "H -2.520 -0.058 0.841", "H -3.225 -1.460 0.997", "H -1.324 -1.186 2.390", "H -0.846 -1.576 3.836"]}, "run_times": ["search by a learned potential (OrbMol-v2) plus a model of solvation (37 atoms): 879 s on 32 vCPUs (AMD EPYC).", "convergence of saddles, with the descents to their ends, by B3LYP-D4 in C-PCM water, in PySCF, 5 runs (37 atoms): 1,531 to 2,710 s each on 16 vCPUs (AMD EPYC, Intel Xeon).", "relaxation of the lowest candidates by B3LYP-D4 in C-PCM water, in PySCF, 6 runs (26 to 37 atoms): 111 to 1,428 s each on 16 vCPUs (AMD EPYC, Intel Xeon).", "vibrations by B3LYP-D4 in C-PCM water, in PySCF, 15 runs (26 to 37 atoms): 688 to 1,861 s each on 32 vCPUs (AMD EPYC, Intel Xeon).", "def2-TZVPD single points in PySCF, in four functionals in SMD water, and in ωB97M-V also in C-PCM and a vacuum, 8 runs (37 atoms): 904 to 1,276 s each on 16 vCPUs (AMD EPYC, Intel Xeon).", "search by a learned potential (OrbMol-v2) plus a model of solvation, 3 runs (11 to 26 atoms): 238 to 701 s each on 16 vCPUs (AMD EPYC).", "relaxation of the lowest candidates by B3LYP-D4 in C-PCM water, in PySCF, 3 runs (2 to 11 atoms): 12 to 117 s each on 4 vCPUs (AMD EPYC).", "vibrations by B3LYP-D4 in C-PCM water, in PySCF, 3 runs (2 to 11 atoms): 7 to 113 s each on 4 vCPUs (AMD EPYC).", "search by a learned potential (OrbMol-v2) plus a model of solvation, 2 runs (2 to 9 atoms): 11 to 208 s each on 4 vCPUs (AMD EPYC).", "relaxation of the lowest candidates by B3LYP-D4 in C-PCM water, in PySCF (19 atoms): 353 s on 8 vCPUs (Intel Xeon).", "vibrations by B3LYP-D4 in C-PCM water, in PySCF (19 atoms): 598 s on 16 vCPUs (Intel Xeon).", "def2-TZVPD single points in PySCF, in four functionals in SMD water, and in ωB97M-V also in C-PCM and a vacuum (26 atoms): 890 s on 8 vCPUs (Intel Xeon).", "def2-TZVPD single points in PySCF, in four functionals in SMD water, and in ωB97M-V also in C-PCM and a vacuum, 4 runs (2 to 19 atoms): 11 to 899 s each on 4 vCPUs (AMD EPYC, Intel Xeon)."]}